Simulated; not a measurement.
{"subject": "Segregation of Si to the coincidence interface of Ir(111) with Ta-terminated WC-type TaN(0001)", "series": ["Guests at the coincidence interface of Ir(111) with Ta-terminated WC-type TaN(0001), in which the guest changes", "Si at the interfaces of Ir (fcc), in which the other material or the faces that meet changes"], "method": "Plane-wave PAW r²SCAN, at a cutoff of 570 eV, with no spin–orbit coupling, zero-point energy or entropy. The periodic cell has 187 sites and one guest for every 1.02 nm² of the interface, 10.9 Å from its images. Its size is fixed, and its second interface, whose atoms are held, is 13.4 Å away across the Ir. The learned potential PET-MAD proposed forms at the interface from 72 starts. r²SCAN relaxed 10 of those forms, mostly the likeliest to be lowest. The perfect crystal, in a cell of 108 sites, was searched likewise. The starts had the guest both on sites and in holes, and an atom that it replaces goes to the perfect crystal. A guest beside a vacancy wasn't tried, and a large one may lie lower there. Nor was it tried on the sites of the TaN or inside that, where it may lie lower. Relaxations ran to 0.015 eV/Å, looser than the program's default, on 4 k-points with a Gaussian smearing of 0.25 eV. Each energy is a single point on 25 k-points, at a smearing of 0.15 eV, with a search for lower electronic states, extrapolated to no smearing. In those the program solves a few k-points and interpolates to the rest, which isn't its default, and the search's trials take a coarser mesh. The other cells' meshes are about as dense. The other methods are such single points on r²SCAN's lowest structures, scaled to their own volume of Ir: PBEsol (480 eV, lengths × 0.9959) and RPBE (480 eV, lengths × 1.011). Neighbours are an element's atoms up to 1.25 times as far as its nearest. A segregation energy is a form's energy less that of the guest's lowest form in the perfect crystal, so a negative one means that the interface binds it. Whether the guest would dissolve or precipitate isn't tested.", "known_errors": "In our tests on 6 cases at interfaces, twice the area moved the lowest segregation energy by 0.04 eV on average (8% of the mean size, and at most 0.11 eV), and the change in the work of separation by 0.07 eV on average (8% of the mean size, and at most 0.18 eV). Harder searches on other potentials found a form over 0.05 eV lower, in the bulk or at the interface, in none of 20 random cases, and on the faces in 4 of 20. None of those tests had a compound wire or SiO2. ", "lab_check": "Too few measurements could be compared to pass or fail our segregation energies at interfaces. Against the only one, a loosely measured enthalpy at Al's interface with Al₂O₃, r²SCAN bound the guest too weakly, by 57% of the measured size.", "clean_interface": {"method": "r²SCAN", "surface_cells_of_wire_and_partner": [16, 13], "angle_between_their_shortest_lattice_vectors_deg": 13.9, "wire_strain_percent": 0, "partner_principal_strains_percent": [2.7, 2.7], "wire_thickness_A": 13.4, "partner_thickness_A": 10.9, "wire_atoms_in_a_full_layer": 16, "wire_atoms_added_at_the_interface": 0, "wires_outer_layers": [{"atoms": 16, "spacing_from_the_partners_first_layer_A": 2.27}], "pairs_across_the_interface": {"Ir-N": {"shortest_A": 3.61}, "Ir-Ta": {"shortest_A": 2.5, "within_3.73_A": {"pairs_per_nm2": 52.7, "mean_A": 3.01}}}, "work_of_separation_J_m2": 6.1, "work_of_parting_one_layer_within_the_wire_J_m2": 3.76, "found_by": "learned potentials' searches over translations and the number of the wire's atoms, with the lowest forms relaxed in r²SCAN. The orientation and termination were chosen, and the interface was kept sharp."}, "in_the_perfect_crystal": [{"form": "in place of Ir", "r²SCAN": {"site_without_the_guest": {"neighbours": "12 Ir at a mean 2.72 Å", "Voronoi_volume_A3": 14.2}, "guest_to_neighbours_A": {"Ir": [2.7, 2.7, 2.7, 2.7, 2.7, 2.7, 2.7, 2.7, 2.7, 2.7, 2.7, 2.7]}, "guest_Voronoi_volume_A3": 13.9, "largest_move_of_the_host_A": 0.02, "guest_Bader_charge_e": 1.0}}], "at_the_interface": [{"form": "in place of Ir, 1.3 Å from the plane", "such_places_per_nm2": 2.93, "r²SCAN": {"site_without_the_guest": {"neighbours": "1 Ta at a mean 2.50 Å and 9 Ir at a mean 2.70 Å", "Voronoi_volume_A3": 14.7}, "guest_off_that_site_A": 0.34, "guest_to_neighbours_A": {"Ir": [2.44, 2.44, 2.47, 2.54, 2.55, 2.58, 2.81, 2.87, 2.96], "Ta": [2.63]}, "guest_Voronoi_volume_A3": 13.6, "largest_move_of_the_host_A": 0.3, "guest_Bader_charge_e": 0.94, "segregation_energy_eV": -0.16}}, {"form": "in place of Ir, 1.2 Å from the plane (the roomiest site)", "such_places_per_nm2": 2.93, "r²SCAN": {"site_without_the_guest": {"neighbours": "2 Ta at a mean 2.80 Å and 9 Ir at a mean 2.74 Å", "Voronoi_volume_A3": 15.0}, "guest_off_that_site_A": 0.35, "guest_to_neighbours_A": {"Ir": [2.38, 2.42, 2.52, 2.52, 2.58, 2.62, 2.8, 2.97], "Ta": [2.72, 3.2, 3.36]}, "guest_Voronoi_volume_A3": 13.9, "largest_move_of_the_host_A": 0.64, "guest_Bader_charge_e": 1.13, "segregation_energy_eV": -0.12}}, {"form": "in place of Ir, 3.4 Å from the plane", "such_places_per_nm2": 2.93, "r²SCAN": {"site_without_the_guest": {"neighbours": "12 Ir at a mean 2.73 Å", "Voronoi_volume_A3": 14.4}, "guest_to_neighbours_A": {"Ir": [2.61, 2.63, 2.65, 2.66, 2.68, 2.69, 2.69, 2.7, 2.74, 2.82, 2.85, 3.0]}, "guest_Voronoi_volume_A3": 14.2, "largest_move_of_the_host_A": 0.1, "guest_Bader_charge_e": 0.91, "segregation_energy_eV": -0.12}}, {"form": "in place of Ir, 3.5 Å from the plane (the tightest site)", "such_places_per_nm2": 2.93, "r²SCAN": {"site_without_the_guest": {"neighbours": "12 Ir at a mean 2.71 Å", "Voronoi_volume_A3": 14.1}, "guest_to_neighbours_A": {"Ir": [2.54, 2.62, 2.64, 2.65, 2.66, 2.67, 2.69, 2.7, 2.78, 2.78, 2.81, 2.84]}, "guest_Voronoi_volume_A3": 13.8, "largest_move_of_the_host_A": 0.11, "guest_Bader_charge_e": 0.96, "segregation_energy_eV": -0.08}}, {"form": "in place of Ir, 3.4 Å from the plane", "such_places_per_nm2": 2.93, "r²SCAN": {"site_without_the_guest": {"neighbours": "12 Ir at a mean 2.72 Å", "Voronoi_volume_A3": 14.3}, "guest_to_neighbours_A": {"Ir": [2.55, 2.58, 2.64, 2.65, 2.67, 2.68, 2.72, 2.73, 2.77, 2.77, 2.86, 3.0]}, "guest_Voronoi_volume_A3": 14.1, "largest_move_of_the_host_A": 0.19, "guest_Bader_charge_e": 0.96, "segregation_energy_eV": -0.08}}, {"form": "in place of Ir, 3.4 Å from the plane", "such_places_per_nm2": 0.98, "r²SCAN": {"site_without_the_guest": {"neighbours": "12 Ir at a mean 2.73 Å", "Voronoi_volume_A3": 14.3}, "guest_to_neighbours_A": {"Ir": [2.68, 2.69, 2.69, 2.69, 2.7, 2.7, 2.7, 2.71, 2.71, 2.76, 2.76, 2.76]}, "guest_Voronoi_volume_A3": 14.1, "largest_move_of_the_host_A": 0.02, "guest_Bader_charge_e": 0.91, "segregation_energy_eV": -0.06}}], "lowest_form": {"segregation_energy_eV": {"r²SCAN": -0.16, "PBEsol": -0.15, "RPBE": -0.18}, "agreement": "The methods agree on the sign. In r²SCAN, PBEsol and RPBE the interface binds the guest. They span 0.03 eV, or 17% of the largest."}, "cohesion": {"method": "The cell is parted between its two materials by 13 Å of vacuum, with a dipole correction, and relaxed. The change in the work of separation is the guest's energy on the faces less that in its lowest form at the interface (Rice and Wang's measure), so a positive one strengthens it and a negative one embrittles it. This is ideal brittle parting, with no plasticity, and it matters only as far as the guest gathers there. r²SCAN relaxed 6 of the potential's forms on the faces. The two materials stay joined at the cell's second interface.", "lab_check": "This sort missed its lab check, of the sign of a guest's effect on adhesion. With the guest in the lowest form that counted on either face, r²SCAN (in some cases r²SCAN+rVV10) had the right sign in 12 of 13 cases where it lowers a measured adhesion, and in 6 of 11 where it raises one (3 of 11 before we found values on oxides' faces unsound, and stopped counting them). With the guest kept on the wire's face those were 9 of 13 and 9 of 11. Most of the measurements are loose, and a bare face can be far more reactive than a real one.", "doubts": ["Some of these results are doubtful; see the notes after them."], "with_the_guest_on_the_face_of_the_wire": {"form": "in place of Ir, in the outermost plane of the face of Ir", "r²SCAN": {"site_without_the_guest": {"neighbours": "9 Ir at a mean 2.71 Å"}, "guest_to_neighbours_A": {"Ir": [2.59, 2.59, 2.59, 2.73, 2.74, 2.74, 2.74, 2.74, 2.75]}, "largest_move_of_the_host_A": 0.03, "guest_Bader_charge_e": 0.71, "change_in_work_function_eV": -0.06, "segregation_energy_eV": -0.93}, "change_in_work_of_separation_eV_per_guest": {"r²SCAN": -0.77, "PBEsol": -0.79, "RPBE": -0.67}}, "with_the_guest_on_the_face_of_the_other_material": {"form": "added, 1.8 Å beyond the outermost plane of the face of TaN", "r²SCAN": {"guest_to_neighbours_A": {"Ta": [2.57, 2.57, 2.58]}, "largest_move_of_the_host_A": 0.07, "guest_Bader_charge_e": -0.94, "change_in_work_function_eV": -0.02}}, "notes_on_the_results": {"doubts": ["In r²SCAN, on the faces, the cell without the guest is magnetic, which may be an artefact.", "The clean Ir parts more easily within itself, so this isn't where the joint would break, and its own atoms may also gain by staying on the other face."]}}, "structure": {"about": "The lowest form at the interface, relaxed in r²SCAN, in Å, from the guest outwards. The interface is normal to z.", "cell": [[10.875, 0.0, 0.0], [-5.437, 9.418, 0.0], [-5.437, 3.139, 24.319]], "atoms": "Si 0.00 0.00 0.00; Ir -1.33 0.85 -1.86; Ir -0.02 -1.58 -1.85; Ir 1.42 0.74 -1.88; Ir 1.12 -2.21 0.54; Ir -2.50 0.15 0.51; Ir 1.38 2.15 0.39; Ta 0.37 -0.05 2.60; Ir 2.79 -0.10 0.39; Ir -1.28 2.55 0.35; Ir -1.53 -2.48 0.53; Ir -2.71 -1.52 -1.80; Ir 0.08 3.16 -1.84; Ir 2.75 -1.60 -1.84; Ta -2.57 -0.89 2.76; Ta -1.90 2.02 2.74; Ta -0.38 -2.98 2.76; Ta 1.15 2.95 2.73; Ta 3.25 0.78 2.72; Ta 2.49 -2.26 2.71; Ir -1.35 -0.75 -4.04; Ir 1.36 -0.80 -4.05; Ir 0.02 1.59 -4.06; N -1.34 0.38 4.16; Ir 1.36 -3.88 -1.78; Ir -4.03 0.81 -1.79; Ir 2.76 3.09 -1.80; Ir -1.35 -3.94 -1.77; Ir -2.69 3.20 -1.80; Ir 4.12 0.76 -1.81; N 1.59 1.17 4.14; N 0.80 -1.75 4.16; Ir -3.94 2.47 0.55; Ir -4.08 -2.26 0.46; Ir 0.17 4.71 0.45; Ir 4.14 -2.37 0.49; Ir 0.00 -3.15 -4.04; Ir -2.72 1.61 -4.05; Ir 2.75 1.59 -4.06; Ir 2.72 -4.56 0.50; N -0.54 3.30 4.17; N -2.14 -2.51 4.22; Ir -5.39 0.01 0.47; Ta 0.36 -0.07 5.56; N 3.69 -1.01 4.16; Ta -4.77 1.36 2.73; Ta -3.39 -3.64 2.71; Ta -1.00 4.95 2.70; Ir -2.69 -3.12 -4.01; Ir -4.06 -0.75 -4.02; Ir 2.72 -3.15 -4.02; Ir 4.09 -0.77 -4.03; Ir -1.34 3.94 -4.03; Ir 1.40 3.94 -4.03; Ir 5.47 -1.56 -1.82; Ir 4.14 -3.91 -1.80; N -4.26 -0.33 4.18; N -3.45 2.57 4.22; Ta 5.37 -1.53 2.71; Ta -2.57 -0.81 5.60; Ta -1.74 2.09 5.59; Ir 0.01 0.02 -6.26; N 2.43 4.06 4.20; Ta -3.88 4.21 2.76; Ta -0.47 -2.97 5.60; Ta 1.17 2.83 5.59; N 2.84 -3.94 4.19; Ta 2.45 -2.23 5.58; Ir -5.40 3.15 -1.77; Ta 3.28 0.66 5.59; Ir -2.70 0.01 -6.24; Ir -1.35 -2.34 -6.25; Ir 1.36 -2.34 -6.25; Ir 2.72 0.04 -6.25; Ir -1.36 2.37 -6.26; Ir 1.36 2.39 -6.26; Ir -5.42 1.60 -4.01; Ir -4.07 3.95 -4.00; Ir -6.69 2.28 0.53; N -1.30 0.40 7.02; Ir -5.44 4.74 0.61; N 0.79 -1.75 7.01; N 1.61 1.14 7.02; Ta -4.67 1.37 5.60; Ir 5.46 -3.12 -4.02; Ta -3.42 -3.70 5.59; Ta -0.91 4.99 5.58; N -2.15 -2.50 7.03; N -0.48 3.30 7.03; Ir 4.07 -2.34 -6.22; N 5.77 -3.22 4.15; Ir 0.00 -4.69 -6.26; Ir -4.08 2.38 -6.24; Ir 4.08 2.40 -6.24; N -6.35 1.89 4.21; Ta 5.37 -1.52 5.58; N 3.71 -1.04 7.02; Ta -3.83 4.27 5.61; Ir 6.84 -3.89 -1.82; Ta -6.78 3.63 2.76; N -4.24 -0.33 7.03; N -3.40 2.57 7.03; Ir 5.44 0.03 -6.21; Ir 2.70 -4.70 -6.25; N -5.50 4.76 4.23; Ta 0.38 -0.08 8.46; Ir 0.01 -1.52 -8.47; Ir -1.35 0.79 -8.48; Ir 1.36 0.84 -8.48; Ir -6.77 3.94 -4.00; Ta -2.55 -0.81 8.46; Ta -1.72 2.08 8.47; Ta -0.46 -2.98 8.45; Ir 2.72 -1.49 -8.44; Ir -2.70 -1.58 -8.44; Ta 1.20 2.82 8.46; Ir -0.04 3.15 -8.47; Ta 2.47 -2.25 8.45; Ta 3.30 0.66 8.46; N -2.56 5.48 7.02; Ir -8.10 4.52 0.52; Ir -4.05 0.77 -8.44; Ir 4.08 0.87 -8.43; Ir 1.33 -3.88 -8.48; Ir 2.68 3.18 -8.47; Ir -2.73 3.13 -8.47; Ir -1.39 -3.92 -8.48; Ta -6.76 3.55 5.61; Ir 5.42 -4.69 -6.24; Ir 6.81 -2.34 -6.21; N -6.33 1.85 7.03; N 5.79 -3.22 7.02; Ta -4.65 1.36 8.46; Ta -0.90 4.99 8.46; N -1.26 0.37 9.89; N 0.83 -1.79 9.85; Ir 5.42 -1.54 -8.37; N 1.64 1.16 9.89; N -5.49 4.75 7.03; Ir 4.01 -3.91 -8.43; Ta -5.49 -1.53 8.46; Ta -3.81 4.26 8.45; N -2.10 -2.52 9.85; N -0.50 3.28 9.89; Ir -5.43 3.17 -8.48; N 3.73 -1.04 9.88; N -3.41 2.55 9.85; N -4.21 -0.34 9.88; Ir -1.31 -0.85 -10.77; Ir 1.46 -0.64 -10.79; Ir -0.04 1.61 -10.85; Ir -0.05 -3.15 -10.77; Ir -2.73 1.43 -10.79; Ir 2.73 1.73 -10.77; Ir 8.16 -4.68 -6.24; Ta 0.52 -0.13 11.34; Ir 4.13 -0.68 -10.58; Ta -6.74 3.55 8.45; Ir 2.62 -3.00 -10.71; Ir 6.73 -3.91 -8.44; N -2.58 5.46 9.85; Ta -2.46 -0.88 11.33; Ta -1.82 1.99 11.34; N -8.44 4.03 7.03; Ta -0.37 -3.01 11.31; Ta 1.19 2.96 11.34; Ta 2.52 -2.31 11.33; N -6.31 1.88 9.85; N 5.80 -3.23 9.88; Ir 1.29 -5.43 -10.77; Ir 5.51 1.61 -10.71; N -5.47 4.74 9.83; Ir 5.29 -3.06 -10.58; Ta -4.71 1.35 11.33; Ta -0.98 4.95 11.33; Ir 6.78 -0.86 -10.58; Ta -5.48 -1.53 11.32; Ta -3.87 4.20 11.31; Ir 3.91 -5.48 -10.77; Ta -8.84 5.72 8.46; N -8.41 4.05 9.85; Ta -7.55 0.75 11.33; Ta -6.75 3.62 11.31; Ir 6.60 -5.39 -10.79; Ir 8.06 -3.20 -10.71; Ir 9.52 -5.45 -10.77; Ta -8.80 5.78 11.33"}, "run_times": ["relaxations with the learned potential PET-MAD, which propose the guest's sites, 3 runs (108 to 187 atoms): 82 to 385 s each on 16 vCPUs (AMD EPYC, Intel Xeon).", "r²SCAN relaxation, 3 runs (108 to 109 atoms): 135 to 158 s each on 8 vCPUs (AMD EPYC).", "r²SCAN single point, with a search for lower electronic states, in the DFT code, 2 runs (108 atoms): 302 s each on 16 vCPUs (AMD EPYC).", "PBEsol stresses of the perfect crystal, for its lattice, in the DFT code (1 atoms): 5 s on 16 vCPUs (AMD EPYC).", "PBEsol single point, with a search for lower electronic states, in the DFT code, 4 runs (108 to 187 atoms): 21 to 55 s each on one H200.", "RPBE stresses of the perfect crystal, for its lattice, in the DFT code (1 atoms): 5 s on 16 vCPUs (AMD EPYC).", "RPBE single point, with a search for lower electronic states, in the DFT code, 4 runs (108 to 187 atoms): 22 to 76 s each on one H200.", "r²SCAN relaxation, 14 runs (187 to 188 atoms): 396 to 1,483 s each on 16 vCPUs (AMD EPYC, Intel Xeon, Intel Xeon 6975P-C).", "r²SCAN single point, with a search for lower electronic states, in the DFT code, 7 runs (187 atoms): 1,683 to 3,222 s each on 32 vCPUs (AMD EPYC, AMD EPYC 9755).", "PBEsol single point, with a search for lower electronic states, in the DFT code (187 atoms): 940 s on 16 vCPUs (AMD EPYC).", "RPBE single point, with a search for lower electronic states, in the DFT code (187 atoms): 991 s on 16 vCPUs (AMD EPYC).", "r²SCAN relaxation (187 atoms): 54 s on one H200.", "r²SCAN relaxation, 5 runs (187 to 188 atoms): 1,254 to 4,934 s each on 32 vCPUs (AMD EPYC, Intel Xeon).", "r²SCAN relaxation, 2 runs (187 to 188 atoms): 57 to 59 s each on one H100.", "r²SCAN single point, with a search for lower electronic states, in the DFT code (187 atoms): 296 s on one H200.", "r²SCAN single point, with a search for lower electronic states, in the DFT code, 3 runs (187 to 188 atoms): 294 to 345 s each on one H100.", "PBEsol single point, with a search for lower electronic states, in the DFT code, 2 runs (187 to 188 atoms): 54 to 76 s each on one H100.", "RPBE single point, with a search for lower electronic states, in the DFT code, 2 runs (187 to 188 atoms): 73 to 85 s each on one H100."]}